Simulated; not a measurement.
{"formula": "Sr3FeTiO7", "space_group": "I4mm", "property": "electric field gradients and quadrupole couplings", "method": {"name": "r²SCAN+U (U = 2.5 eV on Fe and 1.4 eV on Ti)", "program": "dft", "known_error": "In our tests on 74 crystals, none a known magnet or with a U, 83 quadrupole couplings lay typically 10% from the measured ones, but small ones can be far off, and in four salts with nearly degenerate d orbitals Fe's Mössbauer splittings were mostly 1.6 to 3 times too large."}, "notes": ["The gradients are for atoms at rest. Vzz is the tensor's principal value of largest size. A coupling is the size of eQVzz/h, for the isotope's tabulated quadrupole moment Q (Stone, IAEA, INDC(NDS)-0833, 2021). A site's number counts its element's sites in the structure's order.", "The gradients are those of the magnetic state, whose order, uneven filling of the orbitals or slight distortion can give a site a gradient or an asymmetry that the structure's symmetry forbids. Where it makes a site's atoms differ, the largest is given. An NQR line leaves out the hyperfine field of that order, which would split it.", "The remaining notes are on the crystal's structure and ground state.", "r²SCAN+U can choose the wrong magnetic order, or give one to a crystal that really has none."], "caution": "The crystal's structure or ground state is in some doubt; see the notes after the results.", "structure": {"cell": {"a": 3.891, "c": 20.156}, "sites": [["Sr", "2a", 0, 0, 0], ["Sr", "2a", 0, 0, 0.179], ["Sr", "2a", 0, 0, 0.3668], ["Fe", "2a", 0, 0, 0.5847], ["Ti", "2a", 0, 0, 0.7791], ["O", "2a", 0, 0, 0.4894], ["O", "2a", 0, 0, 0.68], ["O", "2a", 0, 0, 0.8756], ["O", "4b", 0, 0.5, 0.0857], ["O", "4b", 0, 0.5, 0.2777]], "relaxed_in": "r²SCAN+U (U = 2.5 eV on Fe and 1.4 eV on Ti)", "starting_structure": "a calculated one, made by putting other elements into a structure from the Materials Project or the Crystallography Open Database and relaxing it with the learned potential PET-OMat"}, "values": {"sites": {"Sr1": {"Vzz_1e21_V_per_m2": -3.84, "asymmetry": 0.0, "isotope": "87Sr", "quadrupole_coupling_size_MHz": 28.3, "highest_NQR_line_MHz": 4.72}, "Sr2": {"Vzz_1e21_V_per_m2": 1.14, "asymmetry": 0.0, "isotope": "87Sr", "quadrupole_coupling_size_MHz": 8.42, "highest_NQR_line_MHz": 1.4}, "Sr3": {"Vzz_1e21_V_per_m2": -3.47, "asymmetry": 0.0, "isotope": "87Sr", "quadrupole_coupling_size_MHz": 25.6, "highest_NQR_line_MHz": 4.26}, "Fe": {"Vzz_1e21_V_per_m2": -2.39, "asymmetry": 0.0}, "Ti": {"Vzz_1e21_V_per_m2": 0.96, "asymmetry": 0.0, "Vzz_axis": "along c (towards a neighbouring O)", "isotope": "49Ti", "quadrupole_coupling_size_MHz": 5.74, "highest_NQR_line_MHz": 1.23}, "O1": {"Vzz_1e21_V_per_m2": 7.6, "asymmetry": 0.0, "isotope": "17O", "quadrupole_coupling_size_MHz": 4.71, "highest_NQR_line_MHz": 1.41}, "O2": {"Vzz_1e21_V_per_m2": 7.36, "asymmetry": 0.0, "isotope": "17O", "quadrupole_coupling_size_MHz": 4.56, "highest_NQR_line_MHz": 1.37}, "O3": {"Vzz_1e21_V_per_m2": 0.46, "asymmetry": 0.0, "isotope": "17O", "quadrupole_coupling_size_MHz": 0.284, "highest_NQR_line_MHz": 0.085}, "O4": {"Vzz_1e21_V_per_m2": 12.0, "asymmetry": 0.13, "isotope": "17O", "quadrupole_coupling_size_MHz": 7.41, "highest_NQR_line_MHz": 2.22}, "O5": {"Vzz_1e21_V_per_m2": 1.79, "asymmetry": 0.18, "isotope": "17O", "quadrupole_coupling_size_MHz": 1.1, "highest_NQR_line_MHz": 0.329}}}, "ground_state": {"method": "r²SCAN+U", "program": "dft", "energy_above_hull_meV_per_atom": 5, "magnetic_order": "ferromagnetic", "kind_of_order_is_decided_in_this_method": false}, "notes_on_the_results": {"notes": ["At Sr1, Sr2, Sr3, Fe, O1, O2, O3, O4 and O5, a coarser mesh of k-points may change the gradient by up to a quarter, or by 0.04 × 10²¹ V/m² where it is small.", "The remaining notes are on the crystal's structure and ground state.", "The magnetic order is undecided, since the lowest states are too close to rank with confidence.", "The Fe ions lie on a symmetry axis and, by a rough count from the net moment, may have their d level partly filled, and no run started from a Jahn–Teller distortion that alternates from ion to ion. So r²SCAN+U could have missed a gap that needs such a distortion, or an order of the orbitals or charges.", "The electrons with a U may settle in several states, and this is the lowest that a search found in this cell.", "The crystal comes out as a metal with its U, which suits insulators: a U favours moments, and an order of charges or orbitals that would open a gap can be missed."]}, "run_times": {"this_property": ["r²SCAN+U single point with electric field gradients, 2 runs (12 atoms, spin-polarised): 27 s (675 k-points) and 52 s (1,600 k-points) on 16 vCPUs (AMD EPYC)."]}}